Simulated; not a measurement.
{"formula": "KNaReCl6", "space_group": "P-31c", "property": "band gap", "method": {"name": "HSE06, without phonons or spin–orbit coupling", "program": "dft", "known_error": "In our one test on a magnet of a 4d or 5d metal HSE06's gap was about 2 eV wider than the measured one, and in 44 magnetic insulators of 3d metals it missed by 0.7 eV on average."}, "notes": ["Whether the gap is direct is judged in the zone of the magnetic cell, which is twice as large as the crystal's primitive cell and folds its bands.", "Excitations within a partly filled d shell can absorb light far below this gap.", "Spin–orbit coupling, which is left out, may change this gap.", "The remaining notes are on the crystal's structure and ground state.", "The magnetic orders were compared without spin–orbit coupling, which is strong on Re, and can change which is lowest.", "r²SCAN+rVV10 can choose the wrong magnetic order, or give one to a crystal that really has none."], "caution": "The crystal's structure or ground state is in some doubt; see the notes after the results.", "values": {"band_gap_eV": 3.14, "gap_type": "indirect", "least_direct_gap_eV": 3.17, "band_gap_with_spin_orbit_eV": null}, "structure": {"cell": {"a": 6.79, "c": 12.566}, "sites": [["K", "2b", 0, 0, 0], ["Na", "2c", "1/3", "2/3", 0.25], ["Re", "2d", "2/3", "1/3", 0.25], ["Cl", "12i", 0.0438, 0.3897, 0.6405]], "relaxed_in": "r²SCAN+rVV10", "starting_structure": "a calculated one from the Alexandria database"}, "ground_state": {"method": "r²SCAN+rVV10", "program": "dft", "energy_above_hull_meV_per_atom": 45, "band_gap_eV": 2.03, "band_gap_with_spin_orbit_eV": 1.81, "magnetic_order": "antiferromagnetic"}, "notes_on_the_results": {"notes": ["HSE06 with spin–orbit coupling isn't set up here for magnets. The change that the coupling makes in r²SCAN+rVV10 would leave a gap of 2.92 eV, but what it does to this partly filled shell there needn't hold in HSE06.", "The remaining notes are on the crystal's structure and ground state.", "The ground state's band edges weren't searched for again with spin–orbit coupling, so its gap with that may be too wide."]}, "run_times": {"this_property": ["HSE06 single point with band energies (36 atoms, 6 k-points, bands at 6 k-points, spin-polarised): 2.2 min on 32 vCPUs (Intel Xeon)."]}}